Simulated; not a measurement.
{"formula": "TiAs", "space_group": "P6_3/mmc", "property": "relaxed structure and formation energy", "method": {"name": "r²SCAN", "program": "dft", "known_error": "On compounds other than oxides and halides in our tests, it missed measured formation enthalpies by 0.06 eV per atom and volumes by 1.6% on average. Its competing phases and elements may have used any of our builds. Put on one zero, their energies agreed within 0.13 meV per atom in nine of ten, but about one magnetic run in fifty ended in another state."}, "notes": ["A learned potential took the relaxation's first steps, and DFT finished it. No distortion of lower symmetry was looked for, except any that an order of spins or orbitals brings, so the crystal may be unstable against one.", "The hull is built from a list of measured and predicted phases of these elements, in the same method. Most of those were relaxed by a learned potential and then loosely by DFT, which in a few left the potential's cell as it was.", "In our tests the cohesive energies of 22 transition metals missed by 0.4 eV per atom on average, and a compound carries its elements' errors in proportion.", "The states at the Fermi level are averaged over about 0.1 eV.", "A label such as As1 counts that element's sites, in the structure's order.", "The formation energy is relative to ω-Ti (lower in r²SCAN than its usual form) and black As (not its usual form).", "The relaxed crystal is itself among the listed phases, one from the Materials Project."], "structure": {"cell": {"a": 3.643, "c": 12.026}, "sites": [["Ti", "4f", "1/3", "2/3", 0.6175], ["As", "2a", 0, 0, 0], ["As", "2c", "1/3", "2/3", 0.25]], "relaxed_in": "r²SCAN", "before_relaxation": {"source": "a calculated one from the Materials Project", "space_group": "P6_3/mmc", "cell": {"a": 3.644, "c": 12.043}, "sites": [["Ti", "4f", "1/3", "2/3", 0.6175], ["As", "2a", 0, 0, 0], ["As", "2c", "1/3", "2/3", 0.25]]}}, "values": {"formation_energy_eV_per_atom": -1.06, "energy_above_hull_meV_per_atom": 0, "cohesive_energy_eV_per_atom": 4.84, "band_gap_eV": 0.0, "states_at_fermi_level_per_eV_per_atom": 0.47, "unenhanced_sommerfeld_coefficient_mJ_per_K2_per_mol_of_atoms": 1.1, "density_g_per_cm3": 5.9, "volume_Å3_per_atom": 17.28, "magnetic_order": "none", "dimensions_of_bonding": 3, "is_polar": false, "nearest_neighbours_Å": {"Ti–As": 2.53}, "neighbours": {"Ti": "6 As (3 at 2.53 and 3 at 2.64 Å) and 1 Ti at 3.19 Å [TiAs₆ octahedron]", "As1": "6 Ti at 2.53 Å", "As2": "6 Ti at 2.64 Å"}, "lowest_mixture_of_other_formulas": [{"formula": "Ti4As3", "space_group": "I-43d", "share_of_atoms": 0.7, "formation_energy_eV_per_atom": -0.993, "structure_is_from": "the Materials Project"}, {"formula": "TiAs2", "space_group": "Pnnm", "share_of_atoms": 0.3, "formation_energy_eV_per_atom": -0.695, "structure_is_from": "the Materials Project"}], "energy_above_that_mixture_meV_per_atom": -156}, "measured": ["Measurements find no magnetic order, down to 2 K, by magnetisation measurements, on a polycrystal (Saparov et al., arXiv:1205.3947, 2012)."], "notes_on_the_results": {"notes": ["Through its 6 As, Ti shares a face with 1 Ti, edges with 9 Ti, and corners with 9 Ti (Ti–As–Ti 133 to 180°).", "Another structure of this formula, one from the Materials Project in space group P6_3/mmc too but with its atoms arranged differently, lies 7 meV per atom above the crystal.", "No lower state came from starting with parallel spins."]}, "run_times": {"relaxation_and_ground_state": ["r²SCAN single point, 5 runs (8 atoms): from 8 s to 15 s (both of those: 300 k-points, spin-polarised, light settings) on 4 vCPUs, summing to 54 s.", "r²SCAN relaxation (8 atoms, 300 k-points, 4 steps): 3 s on one H100 GPU.", "r²SCAN single point with band energies (8 atoms, 484 k-points, bands at 148 k-points): 16 s on 4 vCPUs (Intel Xeon 6975P-C).", "Together these used 4.7 vCPU-minutes and 3 s of an H100."]}}